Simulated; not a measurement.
{"formula": "YZrRu2", "space_group": "Fm-3m", "property": "optical response and colour of a metal", "method": {"name": "r²SCAN", "program": "dft", "known_error": "In our tests on 21 metals, its reflectance near 633 nm missed the measured one by 4 percentage points in the median, but by 19 to 28 in copper, TiN and AuAl₂, and in an earlier test by 38 in VN."}, "notes": ["The spectrum is that of independent particles, without local fields or spin–orbit coupling. The free electrons' damping isn't calculated, but taken as 0.1 eV. The transitions between bands are smeared by 0.1 eV, and their lifetimes, which would smooth peaks and dips, are left out.", "A reflectance is a flat surface's at normal incidence, and the colour is that of its mirror reflection in daylight. They and ε are means over polarisations. The film is free-standing and has that mean ε, and the sunlight is AM1.5G. The sphere is far smaller than the wavelength, and a value for a range is a mean over photon energy. The dip is the lowest clear local minimum from 390 to 750 nm, and its place is only rough.", "The lowest plasmon is taken as the first energy at which ε₁ rises through zero with an ε₂ under 2, or under 5 if that zero is sharp. The strongest peak of energy loss can lie far higher. Over 8 eV ε₁ often grazes zero, so the plasmon can be many eV wide, and another zero could have counted. Its energy hasn't been tested against measurement."], "values": {"unscreened_plasma_energy_of_free_electrons_eV": 6.01, "lowest_plasmon_eV": 11.7, "interband_onset_eV": null, "reflectance_percent": {"450 nm": 41, "550 nm": 46, "633 nm": 50, "650 nm": 51}, "permittivity_at_633_nm": {"ε1": 0.91, "ε2": 17}, "dip_in_reflectance": {"wavelength_nm": 480, "reflectance_percent": 40}, "interband_ε2": {"0.5 eV": 15, "0.75 eV": 14, "1 eV": 7.7, "1.25 eV": 20, "1.5 eV": 26, "2 eV": 16, "3 eV": 15, "5 eV": 10}, "colour_CIELAB": {"L*": 74, "a*": 2, "b*": 6, "C*": 6}, "sunlight_absorbed_by_an_opaque_piece_percent": 44, "daylight_through_a_10_nm_film_percent": 30, "absorption_of_a_small_sphere_in_water_um2_per_um3": {"400 to 700 nm": 13, "700 to 1350 nm": 6.4}, "mean_interband_ε2_from_800_to_2500_nm": 16}, "structure": {"cell": {"a": 6.64}, "sites": [["Y", "4a", 0, 0, 0], ["Zr", "4b", 0.5, 0.5, 0.5], ["Ru", "8c", 0.25, 0.25, 0.25]], "relaxed_in": "r²SCAN", "starting_structure": "a calculated one from the Materials Project"}, "ground_state": {"method": "r²SCAN", "program": "dft", "energy_above_hull_meV_per_atom": 40, "magnetic_order": "none"}, "notes_on_the_results": {"notes": ["The mean ε₁ first rises through zero at 1.11 eV, but with an ε₂ of 13 that is too damped to count as a plasmon. The lowest zero that is sharp, or has little loss, is the plasmon at 11.70 eV.", "Up to 8 eV, the mean ε₂ of the transitions between bands has local peaks of 27 at 1.4 eV, 25 at 3.8 eV and 9.1 at 6.2 eV. It is already over 1 at 0.3 eV, the lowest energy that is looked at, so no onset is given. A clear window, in which it stays under 1 just above the plasmon, is looked for only where the plasmon lies under 5 eV.", "Between 0.5 and 5 eV, a small sphere of it in water absorbs with its most prominent peak at 1.07 eV, where its cross-section for each volume is 9.6 μm² per μm³ and ε is −3.6 + 12i. By 5 eV that cross-section has risen further, to 45. The sphere's plasmon needs ε₁ near −3.5 and a small ε₂.", "The remaining notes are on the crystal's structure and ground state.", "The crystal lies 40 meV per atom above another structure of this formula, one from OQMD in space group P4/mmm."]}, "run_times": {"this_property": ["r²SCAN single point with independent-particle optics (4 atoms, 9×9×9 k-mesh, 71 bands, k·p interpolation between the k-points): 14 s on 4 vCPUs (AMD EPYC)."]}}